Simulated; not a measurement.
{"formula": "CaV2O5", "space_group": "Pmmn", "property": "core-level binding energy in X-ray photoemission", "of": {"line": "Ca 2p3/2"}, "method": {"name": "HSE06 without the valence electrons' spin–orbit coupling, with a core electron taken out of one atom in a supercell of 64 atoms, and the valence electrons relaxed (ΔSCF)", "program": "dft", "known_error": "In our tests without moments, this calculation in HSE06 missed 25 measured lines of B to Ti by 0.45 eV on average, mostly on the low side."}, "notes": ["The spins were started in the crystal's antiferromagnetic order, but without its U.", "Counted from the valence band's top, an energy tells as much of that top as of the atom's charge, and a spectrum that is counted from the Fermi level would lie higher.", "The energies are the calculation's own, with no measured line to set their scale. In the supercell, the DFT code's search for a lower state of the electrons was off. Satellites, vibrations and surfaces are left out.", "The remaining notes are on the crystal's structure and ground state.", "r²SCAN+U can choose the wrong magnetic order, or give one to a crystal that really has none.", "A U can give moments to a compound with one d electron that really has none, as it does the metal SrVO₃, and VO₂, whose ions really pair."], "values": {"binding_energy_from_the_valence_band_top_eV": 344.31, "counted_from": "the valence band's top"}, "structure": {"origin_choice": 2, "cell": {"a": 3.57, "b": 11.334, "c": 4.943}, "sites": [["Ca", "2a", 0.25, 0.25, 0.1525], ["V", "4e", 0.25, 0.5966, 0.3878], ["O", "2b", 0.25, 0.75, 0.5463], ["O", "4e", 0.25, 0.0745, 0.4644], ["O", "4e", 0.25, 0.6242, 0.0601]], "relaxed_in": "r²SCAN+U (U = 1 eV on V)", "starting_structure": "a calculated one from the Materials Project"}, "ground_state": {"method": "r²SCAN+U", "program": "dft", "energy_above_hull_meV_per_atom": 0, "magnetic_order": "antiferromagnetic"}, "notes_on_the_results": {"notes": ["The same calculation in plain r²SCAN gives 348.26 eV. Part of that difference is the core's own, and alike in all of the element's crystals.", "The hole leaves the supercell charged. The DFT code adds 0.48 eV for its periodic images, with the electrons' permittivity of 4.1 to 4.8 that it gives in PBEsol+U."]}, "run_times": {"this_property": ["HSE06 single point (16 atoms, 64 k-points, spin-polarised): 3.8 min on 16 vCPUs (AMD EPYC).", "PBEsol+U DFPT permittivity and Born charges with their ground state (16 atoms, 100 k-points, 400-point k-mesh for the field's response in a reduced basis, spin-polarised): 4.2 min on 16 vCPUs (Intel Xeon).", "pydefect, image-charge correction: 2 s on 4 vCPUs (AMD EPYC).", "HSE06 ΔSCF core-level binding energy from a ground state and a core-hole run (64 atoms, 16 k-points, spin-polarised): 53 min on 32 vCPUs (AMD EPYC).", "r²SCAN+U single point (16 atoms, 64 k-points, spin-polarised): 17 s on 4 vCPUs (AMD EPYC).", "r²SCAN single point (16 atoms, 64 k-points, spin-polarised): 26 s on 4 vCPUs (AMD EPYC).", "r²SCAN ΔSCF core-level binding energy from a ground state and a core-hole run (64 atoms, 16 k-points, spin-polarised): 2.0 min on 16 vCPUs (AMD EPYC).", "Together these used 31 vCPU-hours."]}}